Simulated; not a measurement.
{"formula": "ZnAl7", "space_group": "Fm-3m", "property": "orbital make-up of the electronic states", "method": {"name": "r²SCAN, with Löwdin's projections of the states", "program": "our DFT code", "known_error": "In our tests on 61 crystals, our DFT code and VASP agreed within 0.05 eV on a centre and 1 point on a share nine times in ten, but another choice of orbitals often changes a share by 10 to 60% of itself, and typically moves a centre by 0.1 eV, or by 0.3 for an early metal's d and 0.7 for a metal's p."}, "notes": ["Our DFT code projects the states on free atoms' orbitals, made orthogonal by Löwdin's method, and our own script averages over energy, so counts and shares are approximate.", "A shell's centre is the mean energy of the middle 80% of its filled states, over all its element's atoms, and its marks are the means around their 10% and 90% points. Its count includes its share of the bonds, so a formally empty shell has one too.", "In our tests against measurement (in arXiv:1505.05245 and arXiv:2007.11150), r²SCAN put the d states of Zn and Cd 1.6 to 3.2 eV too high.", "Energies are from the Fermi level, and states are counted down to −17 eV. A shell may have gaps between its marks, so its centre is a mean and needn't be a level. Weight in a distant band can pull a mark far out, and the centre too.", "Densities of states are of both spins, and are converged to about 5%, except beside narrow peaks and in dips. Those at the Fermi level are averaged over about 0.1 eV, so beside a steep edge they take in its tail.", "The rest of the states lies in shells that aren't named, such as most elements' outer s, or in no orbital, as between the atoms. Most metals' empty p shells aren't projected on, so their neighbours' counts and shares take in part of that weight."], "values": {"filled_shells": {"Zn 3d": {"electrons_per_atom": 9.9, "centre_eV": -7.99, "lower_mark_eV": -8.2, "upper_mark_eV": -7.5}, "Al 3p": {"electrons_per_atom": 2.2, "centre_eV": -4.61, "lower_mark_eV": -9.1, "upper_mark_eV": -1.0}}, "states_at_the_fermi_level_per_eV_per_atom": 0.28, "mean_states_per_eV_per_atom_in_ranges_from_the_fermi_level": {"−1.5 to 0 eV": 0.33, "−0.3 to 0 eV": 0.26, "0 to 0.3 eV": 0.37, "0 to 1.5 eV": 0.39}, "shares_at_the_fermi_level_percent": {"Al 3p": 60, "Zn 3d": 1, "the rest": 39}, "states_at_the_fermi_level_per_eV_per_atom_of_its_element": {"Zn 3d": 0.016, "Al 3p": 0.2}}, "structure": {"cell": {"a": 7.958}, "sites": [["Zn", "4a", 0, 0, 0], ["Al", "4b", 0.5, 0.5, 0.5], ["Al", "24d", 0, 0.25, 0.25]], "relaxed_in": "r²SCAN", "starting_structure": "a calculated one from the Alexandria database"}, "ground_state": {"method": "r²SCAN", "program": "our DFT code", "energy_above_hull_meV_per_atom": 20, "magnetic_order": "none"}, "notes_on_the_results": {"notes": ["Within 1.5 eV of the Fermi level the density of states, per eV and atom and averaged over about 0.1 eV, is highest (0.42) at −0.80 eV. Within 1.5 eV of the Fermi level it is lowest (0.25) at −0.20 eV."]}, "run_times": {"this_property": ["Our DFT code, r²SCAN single point with density of states (8 atoms, 8×8×8 k-mesh, 14×14×14 k-mesh for the density of states): 12 s on 4 vCPUs (AMD EPYC)."]}}